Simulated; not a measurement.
{"material": "PtTe₂ on WSSe", "family": "stacked monolayers of transition-metal dichalcogenides", "design": {"first": "WSSe", "second": "PtTe2"}, "what": "The band offsets of one monolayer on another. The barrier for an electron is the second sheet's conduction edge less the first's, and for a hole the first's valence edge less the second's. Where a sheet's two faces are of different elements, the one named last faces the other sheet. A polar sheet's free structure may be given either way up. No sheet's stability was tested. Structures are Cartesian, in Å.", "method": "Each free sheet is relaxed in r²SCAN+rVV10 within its structure type, after a rough relaxation in PBEsol. Its band edges against the vacuum are HSE06's, with r²SCAN's shift by spin–orbit coupling. A slightly strained common cell, relaxed in r²SCAN+rVV10, adds the dipole that joining makes. It stands for a twisted or incommensurate stack, on which the spacing and binding depend. The sheets' mixing of states and screening of each other are left out, as are excitons, and an alloy is one ordered cell. All is in VASP, without spin polarisation.", "check_against_measurements": {"summary": "Five measured barriers for electrons, all between dichalcogenides of Mo, W or Pt, were missed by 0.07 eV on average, and the difference between two that share a sheet by 0.13 eV, against 0.29 for predicting no change. Three are differences of excitons' energies that neglect their binding, so are probably too small (Baranowski 2017, Catanzaro 2023, Zhao 2024), one is converted from a valence offset (Li 2021, with Goryca 2019's gaps), and the only one from tunnelling spectra was missed by 0.26 eV (Zhang 2025). No polar sheet, no sheet of Zr, Hf or Pd, and no gap or binding energy was checked.", "properties": {"barrier for electrons": {"bar": "missed, with only five measured junctions and four independent changes, where it asks for six of each (their error in a change was 0.13 eV, against 0.29 for predicting none)", "least_change_taken_as_resolved": "0.3 eV"}}, "failed": {"barrier for holes": "an error in a change of 1.12 eV, against a bar of 0.35 and 1.07 for predicting no change, mostly through three doubtful measurements among nine"}}, "first": {"name": "WSSe", "formula": "WSeS", "structure_type": "trigonal prisms, like MoS₂", "edges_against_the_facing_vacuum_eV": {"r2SCAN": {"valence": -5.272, "conduction": -3.432}, "HSE06": {"valence": -5.459, "conduction": -3.272}, "HSE06_with_spin_orbit_shift": {"valence": -5.229, "conduction": -3.325}}, "edges_in_this_cell's_zone": ["K", "K"], "gap_eV": 1.904, "least_direct_gap_eV": 1.904, "vacuum_rise_from_far_to_facing_side_eV": -0.709, "before_relaxing": {"symbols": ["S", "W", "Se"], "cell": [[3.1702, 0.0, 0.0], [-1.5851, 2.745474, 0.0], [0.0, 0.0, 17.387262]], "positions": [[0.0, 1.830316, 7.0], [0.0, 0.0, 8.583144], [0.0, 1.830316, 10.387262]]}, "relaxed": {"symbols": ["S", "W", "Se"], "cell": [[3.237731, 0.0, 0.0], [-1.618866, 2.803957, 0.0], [0.0, 0.0, 17.230382]], "positions": [[-0.0, 1.869305, 7.0], [-0.0, 0.0, 8.529773], [-0.0, 1.869305, 10.230382]]}}, "second": {"name": "PtTe2", "formula": "PtTe2", "structure_type": "octahedra, like CdI₂", "edges_against_the_facing_vacuum_eV": {"r2SCAN": {"valence": -4.886, "conduction": -4.085}, "HSE06": {"valence": -4.987, "conduction": -3.945}, "HSE06_with_spin_orbit_shift": {"valence": -4.587, "conduction": -3.94}}, "edges_in_this_cell's_zone": ["Γ", "0.79 Å⁻¹ from Γ"], "gap_eV": 0.646, "least_direct_gap_eV": 1.376, "vacuum_rise_from_far_to_facing_side_eV": 0.0, "before_relaxing": {"symbols": ["Te", "Pt", "Te"], "cell": [[3.9182, 0.0, 0.0], [-1.9591, 3.393261, 0.0], [0.0, 0.0, 17.092035]], "positions": [[0.0, 2.262174, 7.0], [0.0, 0.0, 8.546017], [1.9591, 1.131087, 10.092035]]}, "relaxed": {"symbols": ["Te", "Pt", "Te"], "cell": [[3.96068, 0.0, 0.0], [-1.98034, 3.43005, 0.0], [0.0, 0.0, 16.809308]], "positions": [[-0.0, 2.2867, 7.0], [-0.0, 0.0, 8.404654], [1.98034, 1.14335, 9.809308]]}}, "alignment": "type I, with both carriers lowest in PtTe₂", "barriers_from_first_into_second_eV": {"electron": -0.579, "hole": -0.678}, "stack": {"principal_strains": [[0.009, 0.009], [-0.0087, -0.0087]], "spacing_A": 3.691, "rigid_binding_meV_per_A2": 15.69, "rise_of_second_sheet_by_the_dipole_eV": 0.036, "before_relaxing": {"symbols": ["S", "W", "Se", "S", "W", "Se", "S", "W", "Se", "S", "W", "Se", "S", "W", "Se", "S", "W", "Se", "S", "W", "Se", "S", "W", "Se", "S", "W", "Se", "S", "W", "Se", "S", "W", "Se", "S", "W", "Se", "S", "W", "Se", "Te", "Pt", "Te", "Te", "Pt", "Te", "Te", "Pt", "Te", "Te", "Pt", "Te", "Te", "Pt", "Te", "Te", "Pt", "Te", "Te", "Pt", "Te", "Te", "Pt", "Te", "Te", "Pt", "Te"], "cell": [[11.778384, 0.0, 0.0], [-5.889192, 10.200378, 0.0], [0.0, 0.0, 23.46869]], "positions": [[-1.359044, 8.107992, 7.0], [-2.718089, 9.415734, 8.529773], [-1.359044, 8.107992, 10.230382], [1.812059, 7.323348, 7.0], [0.453015, 8.631089, 8.529773], [1.812059, 7.323348, 10.230382], [4.983162, 6.538703, 7.0], [3.624118, 7.846445, 8.529773], [4.983162, 6.538703, 10.230382], [8.154266, 5.754059, 7.0], [6.795221, 7.0618, 8.529773], [8.154266, 5.754059, 10.230382], [-0.453015, 4.969415, 7.0], [-1.812059, 6.277156, 8.529773], [-0.453015, 4.969415, 10.230382], [2.718088, 4.18477, 7.0], [1.359044, 5.492511, 8.529773], [2.718088, 4.18477, 10.230382], [5.889192, 3.400126, 7.0], [4.530148, 4.707867, 8.529773], [5.889192, 3.400126, 10.230382], [9.060295, 2.615481, 7.0], [7.701251, 3.923222, 8.529773], [9.060295, 2.615481, 10.230382], [0.453015, 1.830837, 7.0], [-0.90603, 3.138578, 8.529773], [0.453015, 1.830837, 10.230382], [3.624118, 1.046192, 7.0], [2.265074, 2.353933, 8.529773], [3.624118, 1.046192, 10.230382], [6.795221, 0.261548, 7.0], [5.436177, 1.569289, 8.529773], [6.795221, 0.261548, 10.230382], [4.077133, 9.677281, 7.0], [8.60728, 0.784644, 8.529773], [4.077133, 9.677281, 10.230382], [-4.530148, 8.892637, 7.0], [0.0, 0.0, 8.529773], [-4.530148, 8.892637, 10.230382], [-1.653064, 5.836877, 16.46869], [-3.616128, 6.970252, 15.064036], [8.162256, 4.703501, 13.659382], [2.273064, 5.836877, 16.46869], [0.31, 6.970252, 15.064036], [0.31, 4.703501, 13.659382], [6.199192, 5.836877, 16.46869], [4.236128, 6.970252, 15.064036], [4.236128, 4.703501, 13.659382], [0.31, 2.436751, 16.46869], [-1.653064, 3.570126, 15.064036], [10.12532, 1.303375, 13.659382], [4.236128, 2.436751, 16.46869], [2.273064, 3.570126, 15.064036], [2.273064, 1.303375, 13.659382], [8.162256, 2.436751, 16.46869], [6.199192, 3.570126, 15.064036], [6.199192, 1.303375, 13.659382], [-3.616128, 9.237003, 16.46869], [0.31, 0.17, 15.064036], [6.199192, 8.103627, 13.659382], [0.31, 9.237003, 16.46869], [4.236128, 0.17, 15.064036], [-1.653064, 8.103627, 13.659382], [4.236128, 9.237003, 16.46869], [8.162256, 0.17, 15.064036], [2.273064, 8.103627, 13.659382]]}, "relaxed": {"symbols": ["S", "W", "Se", "S", "W", "Se", "S", "W", "Se", "S", "W", "Se", "S", "W", "Se", "S", "W", "Se", "S", "W", "Se", "S", "W", "Se", "S", "W", "Se", "S", "W", "Se", "S", "W", "Se", "S", "W", "Se", "S", "W", "Se", "Te", "Pt", "Te", "Te", "Pt", "Te", "Te", "Pt", "Te", "Te", "Pt", "Te", "Te", "Pt", "Te", "Te", "Pt", "Te", "Te", "Pt", "Te", "Te", "Pt", "Te", "Te", "Pt", "Te"], "cell": [[11.778384, 0.0, 0.0], [-5.889192, 10.200378, 0.0], [0.0, 0.0, 23.755866]], "positions": [[-1.359201, 8.109523, 7.0], [-2.716291, 9.416666, 8.523507], [-1.355107, 8.107511, 10.20439], [1.81436, 7.321657, 7.002984], [0.454986, 8.629409, 8.519861], [1.80712, 7.31731, 10.21255], [4.982144, 6.537962, 7.010268], [3.623028, 7.844986, 8.528551], [4.981431, 6.539151, 10.224279], [8.15209, 5.754477, 7.006224], [6.793943, 7.063535, 8.527803], [8.155772, 5.761246, 10.215904], [-0.453816, 4.966962, 7.002164], [-1.812766, 6.278583, 8.518838], [-0.458914, 4.972943, 10.210665], [2.71875, 4.183507, 7.009411], [1.356769, 5.490276, 8.523726], [2.714066, 4.183455, 10.223596], [5.888937, 3.400874, 7.011104], [4.529756, 4.707244, 8.532898], [5.890415, 3.400852, 10.228156], [9.059602, 2.61561, 7.009405], [7.700347, 3.92461, 8.529998], [9.059203, 2.6187, 10.221954], [0.453507, 1.830057, 7.009899], [-0.907085, 3.138721, 8.527258], [0.452505, 1.831908, 10.223208], [3.625261, 1.047799, 7.00866], [2.2661, 2.352842, 8.530764], [3.629796, 1.043646, 10.220358], [6.796708, 0.262484, 7.006894], [5.438574, 1.569664, 8.529706], [6.797635, 0.255443, 10.217468], [4.077787, 9.677339, 7.009902], [8.607956, 0.784834, 8.529388], [4.076427, 9.674849, 10.222991], [-4.531488, 8.893808, 7.007983], [-1.1e-05, 0.000373, 8.530414], [-4.525167, 8.895118, 10.218744], [-1.653223, 5.836579, 16.752567], [-3.618458, 6.968627, 15.330904], [8.16109, 4.697545, 13.909282], [2.273485, 5.836589, 16.75497], [0.31176, 6.969984, 15.331239], [0.317616, 4.701371, 13.91221], [6.19738, 5.837356, 16.755866], [4.236435, 6.970765, 15.331923], [4.238384, 4.703692, 13.904952], [0.310573, 2.435562, 16.75385], [-1.652232, 3.56854, 15.329747], [10.126276, 1.302859, 13.906012], [4.236939, 2.436825, 16.755295], [2.27411, 3.570695, 15.332002], [2.271361, 1.304149, 13.907487], [8.162816, 2.437966, 16.754626], [6.198651, 3.570955, 15.332957], [6.195974, 1.309041, 13.908182], [-3.617343, 9.236783, 16.753545], [0.308638, 0.169546, 15.328975], [6.19475, 8.100172, 13.907722], [0.31088, 9.238, 16.75362], [4.235165, 0.171112, 15.331873], [-1.656797, 8.103228, 13.917585], [4.235535, 9.237283, 16.754434], [8.162764, 0.17121, 15.330305], [2.276483, 8.109212, 13.9116]]}}, "run_times": ["r²SCAN+rVV10 relaxation of a free sheet in VASP, on 10×10 k-points (3 atoms): 328 s on 16 vCPUs (Intel Xeon).", "r²SCAN and HSE06 bands of a free sheet in VASP, on 18×18 k-points (3 atoms): 591 s on 16 vCPUs (AMD EPYC).", "r²SCAN bands of a free sheet with spin–orbit coupling in VASP, on 36×36 k-points (3 atoms): 524 s on 16 vCPUs (AMD EPYC).", "r²SCAN+rVV10 relaxation of a free sheet in VASP, on 8×8 k-points (3 atoms): 242 s on 16 vCPUs (AMD EPYC).", "r²SCAN and HSE06 bands of a free sheet in VASP, on 12×12 k-points (3 atoms): 158 s on 16 vCPUs (Intel Xeon).", "r²SCAN bands of a free sheet with spin–orbit coupling in VASP, on 24×24 k-points (3 atoms): 163 s on 16 vCPUs (Intel Xeon).", "r²SCAN+rVV10 search for the stack's spacing in VASP, on 2×2 k-points (66 atoms): 1,078 s on 60 vCPUs (AMD EPYC).", "r²SCAN+rVV10 relaxation of the stack in VASP, on 2×2 k-points (66 atoms): 1,301 s on 60 vCPUs (AMD EPYC).", "r²SCAN+rVV10 energy and dipole of the stack in VASP, on 2×2 k-points (66 atoms): 2,206 s on 60 vCPUs (AMD EPYC).", "r²SCAN+rVV10 energy and dipole of the stack's lower sheet in VASP, on 2×2 k-points (39 atoms): 376 s on 60 vCPUs (AMD EPYC).", "r²SCAN+rVV10 energy and dipole of the stack's upper sheet in VASP, on 2×2 k-points (27 atoms): 264 s on 60 vCPUs (AMD EPYC)."]}